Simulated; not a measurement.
{"formula": "MnV2O4", "space_group": "I4_1/a", "property": "magnetic ground state among collinear orders", "method": {"name": "r²SCAN+U (U = 1.7 eV on Mn and 1 eV on V)", "program": "dft", "known_error": "On oxides and halides with a U in our tests, it told rightly whether a magnet has a net moment or is an antiferromagnet in 158 of 184, missed measured ordered moments by 0.3 μB on average, and gave an order to 10 of 11 that really have none."}, "notes": ["The moments are spins alone, and a site's is that within a sphere whose radius is about 0.4 of its atom's shortest bond.", "In our tests on oxides, the gap in r²SCAN with a U missed measured ones by 0.5 eV on average, and was about as often too wide as too narrow.", "With a U, an order of the d orbitals can distort a crystal far more than it really does."], "caution": "Some of these results are doubtful; see the notes after them.", "structure": {"origin_choice": 2, "cell": {"a": 6.107, "c": 8.327}, "sites": [["Mn", "4a", 0, 0.25, 0.125], ["V", "8d", 0, 0, 0.5], ["O", "16f", 0.0083, 0.0287, 0.7401]], "relaxed_in": "r²SCAN+U (U = 1.7 eV on Mn and 1 eV on V)", "starting_structure": "a measured one from the Crystallography Open Database"}, "values": {"magnetic_order": "ferrimagnetic", "kind_of_order_is_decided_in_this_method": true, "net_moment_μB_per_formula_unit": 1.0, "magnetisation_T": 0.15, "site_moments_μB": {"Mn": 4.02, "V": -1.51}, "list_of_orders": [{"order": "the ground state's order (spins opposed in none of the V–V pairs at 3.01 Å, all of the Mn–V pairs at 3.48 Å and none of the Mn–Mn pairs at 3.70 Å)", "energy_meV_per_magnetic_atom": -26}, {"order": "spins opposed in half of the V–V pairs at 3.01 Å, half of the Mn–V pairs at 3.48 Å and all of the Mn–Mn pairs at 3.70 Å", "energy_meV_per_magnetic_atom": -20}, {"order": "spins opposed in half of the V–V pairs at 3.01 Å, 3/4 of the Mn–V pairs at 3.48 Å and none of the Mn–Mn pairs at 3.70 Å", "energy_meV_per_magnetic_atom": -18.6}, {"order": "spins opposed in all of the V–V pairs at 3.01 Å, half of the Mn–V pairs at 3.48 Å and all of the Mn–Mn pairs at 3.70 Å", "energy_meV_per_magnetic_atom": -0.7}, {"order": "parallel spins", "energy_meV_per_magnetic_atom": 0}]}, "measured": ["The measured magnetic order is ferrimagnetic, noncollinear, with the V moments canted, at 5 K, by neutron diffraction, on a powder (Garlea et al., arXiv:0711.1844, 2007).", "The measured ordered moment of its Mn atoms is about 4.2 μB, at 5 K, by neutron diffraction, on a powder (Garlea et al., arXiv:0711.1844, 2007).", "The measured ordered moment of its V atoms is about 1.3 μB, at 5 K, by neutron diffraction, on a powder (Garlea et al., arXiv:0711.1844, 2007).", "A real order can be non-collinear, or repeat over a longer distance than any of the few arrangements that are calculated.", "An ordered moment that is measured by neutrons includes the orbital part, and in an antiferromagnet is lowered by zero-point fluctuations of the spins, while a calculated one is the spin within a sphere.", "Measured: ordered moment 0.95 μB (tetragonal distorted spinel, single crystal, for V, single-crystal neutron diffraction).", "Measured on MnV2O4 (spinel, Fd-3m): saturation moment per atom 0.3 μB (4.2 K).", "Measured on MnV2O4 (spinel, Fd-3m): saturation moment per atom 0.3 μB.", "Measured on MnV2O4 (spinel, Fd-3m): saturation moment per atom 0.293 μB (4 K)."], "ground_state": {"method": "r²SCAN+U", "program": "dft", "energy_above_hull_meV_per_atom": 0}, "notes_on_the_results": {"notes": ["By their coarse meshes of k-points, the list's energies can be several meV off.", "The crystal's relaxation began in space group Fd-3m with 14 atoms in the primitive cell, and didn't keep that symmetry.", "Spins are parallel out to 3.05 Å, and opposed in all of the Mn–V pairs at 3.48 Å and in all at 3.57 Å.", "This is the lowest state found from 13 collinear starts. The list's distances and energies, per Mn or V atom, are from rougher runs with fewer k-points, on the structure relaxed from parallel spins. With the two compared states relaxed and with the full k-points, this state lies 27 meV per Mn or V atom below parallel spins. The list leaves out further states, from −18.1 up.", "The electrons with a U may settle in several states, and this is the lowest that a search found in this cell. The orbitals with a U have less symmetry than the starting structure, and the atoms were free to follow. A run that starts from free atoms' orbitals, with high parallel spins, ends instead in a metal. Before DFT's relaxation, which may have begun from a structure that a learned potential had relaxed, that lies 50 meV per atom above the lowest state that a search of the orbitals finds."]}}